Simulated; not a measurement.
{"formula": "CaSiO3", "space_group": "P-1", "property": "point defect", "of": {"defect": "N on O's site", "site": ["O", "2i", 0.4537, 0.6899, 0.8648]}, "method": {"name": "r²SCAN supercell at one k-point, searched from several starting structures in PBEsol, relaxed in VASP, given its energies by single points in our DFT code, corrected for its size, and set against HSE06's band edges, with VASP's changes of energy in a larger supercell of 180 atoms", "program": "VASP 6.6.1 for the supercells' structures, with our DFT code for their energies, our DFT code for the band edges and the permittivity, and pydefect 0.10.1 for the correction", "known_error": "Twenty-four acceptors' levels were 0.26 eV from measured ones on average, and mostly too deep; formation energies were 0.5 eV off for Schottky and Frenkel pairs, nearly all in halides, and a like calculation of neutral oxygen vacancies was 0.8 eV off; those tests had no larger supercell, with which 21 acceptors' error fell from 0.22 to 0.16 eV. All those tests but the oxygen vacancies' had VASP's energies for the supercells, and not our DFT code's. The cells weren't relaxed again in our DFT code, which would usually change the energies only slightly. A capture's relaxation and emission peak are more sensitive to that."}, "notes": ["The remaining notes are on the crystal's structure and ground state.", "A real form can lie above another if it is made at high pressure or temperature. DFT can also misrank two forms, as r²SCAN puts rutile above anatase, and hcp Co above bcc.", "The gap in r²SCAN is typically 20 to 30% too narrow, by our tests."], "structure": {"cell": {"a": 6.654, "b": 6.696, "c": 9.274, "alpha": 69.76, "beta": 83.46, "gamma": 75.98}, "sites": [["Ca", "2i", 0.074, 0.4217, 0.3353], ["Ca", "2i", 0.2378, 0.2553, 0.0006], ["Ca", "2i", 0.4098, 0.768, 0.3525], ["Si", "2i", 0.0432, 0.0218, 0.6986], ["Si", "2i", 0.2704, 0.7737, 0.9844], ["Si", "2i", 0.3929, 0.6609, 0.7063], ["O", "2i", 0.0428, 0.7306, 0.4037], ["O", "2i", 0.1282, 0.6002, 0.0602], ["O", "2i", 0.1367, 0.0044, 0.8627], ["O", "2i", 0.1394, 0.1107, 0.2641], ["O", "2i", 0.2454, 0.9011, 0.6133], ["O", "2i", 0.2677, 0.471, 0.7432], ["O", "2i", 0.3858, 0.8434, 0.0947], ["O", "2i", 0.4124, 0.3836, 0.4058], ["O", "2i", 0.4537, 0.6899, 0.8648]], "relaxed_in": "r²SCAN", "starting_structure": "a measured one from the Crystallography Open Database"}, "values": {"host_band_gap_eV": 6.59, "stable_charges": [2, 1, 0, -1], "transition_levels": [{"charges": "+2/+1", "above_valence_band_eV": 0.83, "below_conduction_band_eV": 5.76}, {"charges": "+1/0", "above_valence_band_eV": 1.39, "below_conduction_band_eV": 5.21}, {"charges": "0/-1", "above_valence_band_eV": 2.53, "below_conduction_band_eV": 4.06}], "formation_energy_with_fermi_level_at_valence_band_top_eV": {"+3": 0.61, "+2": 0.1, "+1": 0.93, "0": 2.32, "-1": 4.85}, "formation_energy_with_fermi_level_in_mid_gap_eV": 1.56, "growth_for_these_energies": {"favours_the_defect": "most", "chemical_potentials_from_elements_at_0_K_eV": {"N": -1.03, "O": -3.8}, "in_equilibrium_with": ["N₂ gas at 1000 K and 1 bar", "solid Ca₃Si₂O₇ from the Materials Project", "solid CaSi₂O₂N₂ from the Materials Project"]}, "unpaired_electrons": {"+2": 1, "+1": 0, "0": 1, "-1": 0}, "capture_of_a_carrier": {"charge_before": 0, "captures": "electron", "zero_phonon_line_eV": 4.06, "relaxation_energy_eV": 1.39, "mean_phonon_energy_meV": 83, "huang_rhys_factor": null, "classical_barrier_to_nonradiative_capture_eV": null, "emission_peak_if_radiative_eV": 2.67, "emission_width_at_300_K_eV": 0.83}}, "ground_state": {"method": "r²SCAN", "program": "our DFT code", "energy_above_hull_meV_per_atom": 14, "magnetic_order": "none"}, "notes_on_the_results": {"notes": ["Charges from +3 to −1 were calculated, in a supercell of 90 atoms whose images lie 10.5 Å apart. There, at one mean-value k-point, away from Γ, VASP relaxed 74 defect structures with PBEsol, and then, with r²SCAN, the best at each charge that the defect held. A relaxation stops, often at its first step in the second functional, once it is predicted to gain under 4 meV more in the first or 8 meV in the second, and that gain is counted. One that runs out of steps may have up to 50 meV left. The size correction (after Kumagai and Oba) uses a static permittivity of 7.9 to 9.8 by axis. Each of three sites of O had its own search through the charges. The numbers here are for the site O9, on which the defect costs least in r²SCAN, to within 0.05 eV, at a charge of 0. Of the nine sites that O has, only three were calculated.", "Aligned by the mean electrostatic potential, HSE06's valence-band top lies 0.81 eV below r²SCAN's, and its conduction-band bottom 0.24 eV above r²SCAN's, whose gap is 5.55 eV with the supercell's settings. Unless it is said below, a deep level stays put while those edges move, so its depth changes by that edge's shift.", "The formation energies and levels are from single points in our DFT code with r²SCAN, at the same k-point, on the structures that VASP relaxed: the perfect cell's and the defect's at charges of +3, +2, +1, 0 and −1. The elements' energies are our DFT code's too, as the chemical potentials are. The structures, the spins, the orbitals that decide which states count, the changes in the larger supercell and the relaxation that follows a capture are VASP's. So are r²SCAN's own gap and band edges above, and the energy by which the perfect crystal traps a carrier, which therefore compares only roughly with the energies here. Any other structure's energy is VASP's, plus the two codes' difference at the nearest of those charges.", "With r²SCAN, VASP also relaxed the states that are stable or nearly so in a larger supercell, of 180 atoms whose images lie 13.3 Å apart, and corrected them likewise. That changed their energies by −0.04 eV at +2, 0.00 eV at +1, 0.00 eV at 0 and 0.00 eV at −1. The results include those changes, while the structures, the relaxation that follows a capture and any other state's energy are the first cell's. Counting from the valence-band top, the first cell alone gave (+2/+1) at 0.79 eV; (+1/0) at 1.39 eV; (0/−1) at 2.53 eV.", "At a charge of −1, it has 2 Si at 1.67 Å and 1 Ca at 2.45 Å, where O had 2 Si at 1.65 to 1.68 Å. At a charge of 0, with one unpaired electron and 75% of the atoms' spin on one N, it has 2 Si at 1.75 Å and 1 Ca at 2.61 Å, where O had 2 Si at 1.65 to 1.68 Å and 1 Ca at 2.68 Å. At a charge of +1, it has 1 O at 1.51 Å and 2 Si at 1.76 to 1.81 Å, where O had 2 Si at 1.65 to 1.68 Å, and lies 0.3 Å off the site, and one O atom has moved 1.2 Å towards the defect's site. At a charge of +2, with one unpaired electron and 59% of the atoms' spin on one N, it has 1 O at 1.40 Å and 2 Si at 1.81 to 1.88 Å, where O had 2 Si at 1.65 to 1.68 Å, and lies 0.3 Å off the site, and one O atom has moved 1.3 Å towards the defect's site.", "At a charge of 0 the defect can capture an electron from the conduction-band bottom, which frees 4.06 eV. The atoms then move, by 1.9 amu^½ Å in mass-weighted distance, and give 1.39 eV to phonons, so the emission peaks at 2.67 eV. Of that relaxation, 0.47 eV is the correction for the cell's size, mostly for the ions' polarisation beyond it. The motion and its forces are only those within the cell. By the forces that set off that motion, the phonons' mean energy is 83 meV. That makes the band 0.80 eV wide at half its height in the cold, and 0.83 eV at 300 K. The classical barrier to capture and the Huang–Rhys factor are too sensitive to the small forces that were left on the initial structure to be given. Any error in HSE06's gap passes into these energies. Stiff modes rule the phonons' mean energy, so a Huang–Rhys factor made from it would be a lower bound. The electron is taken from its band's edge, though by this method it first traps itself in this crystal, by perhaps 0.19 eV, which would lower the zero-phonon line by as much. In our tests in GaN, this method's emission peaks were 0.15 to 0.9 eV too low.", "The levels on the other sites are only for information, and are from r²SCAN's energies in the first supercell, counted from HSE06's valence-band top. On O8 it costs 0.98 eV more in mid-gap, and has (+3/0) at 1.41 eV; (0/−1) at 2.94 eV. On O2 it costs 1.21 eV more in mid-gap, and has (+1/0) at 1.80 eV; (0/−1) at 3.18 eV.", "N₂ and O₂ are taken as no richer than at 1000 K and 1 bar, and all else is at 0 K. With the Fermi level less than 1.74 eV below the conduction-band bottom its energy is below zero, so it would form until it had pushed the Fermi level back.", "The size correction reaches 1.8 eV in the first supercell, so the energy at a charge of +3 is less sure. By this method, the last hole at a charge of +2 is bound hardly more deeply, if at all, than one that traps itself in the perfect crystal, which gains 0.97 eV with its self-interaction avoided. So it may belong or pass to the host, and that charge may not be stable. Only the nearest neighbours are listed, so longer bonds may be left out. An element's sites are numbered in the order in which the structure lists them. HSE06 often makes so wide a gap too narrow, by a few tenths of an eV or, in the widest, by over 2 eV, so levels may lie further from one edge or both than is given, and one just inside the true gap may be missed. The edges' error also passes into the formation energies of charged states, and of those with a shallow or localised carrier.", "The remaining notes are on the crystal's structure and ground state.", "The crystal lies 14 meV per atom above another structure of this formula, a measured one (COD 9005777) in space group P-1 too but with its atoms arranged differently."]}, "run_times": {"this_property": ["Our DFT code, r²SCAN single point (30 atoms, 32 k-points): 10 s on 16 vCPUs (AMD EPYC).", "Our DFT code, r²SCAN single point, 6 runs (90 atoms, 1 k-point): from 32 s to 1.8 min (spin-polarised, charged cell) on 4 vCPUs (Intel Xeon), summing to 6.9 min.", "Our DFT code, HSE06 single point with band energies (30 atoms, 18 k-points, bands at 6 k-points): 2.8 min on 16 vCPUs (AMD EPYC).", "Our DFT code, r²SCAN single point with band energies (30 atoms, 60 k-points, bands at 4 k-points): 13 s on 16 vCPUs (AMD EPYC).", "Our DFT code, r²SCAN DFPT Γ-point phonons, permittivity and Born charges with their ground state (30 atoms, 32 k-points, further k-points of its own for the field's response): 1.9 min on 16 vCPUs (AMD EPYC).", "pydefect, finite-size charge corrections, 79 runs: 2 to 4 s each on 4 vCPUs, summing to 3.1 min.", "Its runs, timed or not, include those on the perfect crystal, and any on an element, but not those behind its hull of competing phases."]}}